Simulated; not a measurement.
{"subject": "Diffusion of one Pb adatom on W(100)", "series": ["Adatoms on W(100), in which the adatom changes", "Pb adatoms on metals' bcc (100) faces, in which the substrate's metal changes"], "substrate": "The cell has W₉₆ and one adatom, in 12.65 × 12.65 Å at 90°, and is 23.4 Å high. It was cut from the bcc crystal (a = 3.162 Å in r²SCAN+rVV10), and its lowest 32 atoms are held. The clean slab was relaxed in each semilocal method, also from one random shake, after which it distorted by up to 0.27 Å in r²SCAN+rVV10 (which lowers the cell by 1.60 eV). Each method keeps its own lowest structure, and the others' began from r²SCAN+rVV10's. No other reconstruction was tried, whatever the real face does.", "method": {"r²SCAN+rVV10": "Plane-wave PAW in the DFT code, with a cutoff of 450 eV (the middle of a smooth one), 3 × 3 k-points centred on Γ, Gaussian smearing of 0.15 eV extrapolated to zero, and a dipole correction. Sites and saddles were run without spin, unless a test of each found a lower magnetic state. Each site and saddle is converged to 0.03 eV/Å on DFT's own forces, and each saddle's DFT curvature along its path is negative or nearly zero, unless a doubt says otherwise. Forces had an SCF tolerance of 1e-6 eV an atom, which is looser than the default. Each energy had the default, and the program's search for lower electronic states. In a magnetic slab that search keeps the order of the slab's moments.", "PBEsol": "Converged in the same way at its own lattice constant (-0.2%), with a cutoff of 420 eV. Its points began at r²SCAN+rVV10's, and it had no search of its own for other sites or paths.", "RPBE": "Converged in the same way at its own lattice constant (+1.1%), with a cutoff of 420 eV. Its points began at r²SCAN+rVV10's, and it had no search of its own for other sites or paths.", "search": "The learned potential PET-MAD-S v1.6.0, corrected to this case's 29 r²SCAN+rVV10 points, proposed the structures. From 9 unlike places it found 1 site and traced 2 paths between sites, and 3 exchanges with one surface atom, of which DFT followed the lowest if it came within about 0.6 eV of the hops. Every energy here is DFT's, but which sites a saddle joins, and the stability of each point in other directions, rest on that corrected potential.", "left_out": "The energies have no zero-point or thermal part, and no spin–orbit coupling. The cell is neutral, and the surface has no defects but those named."}, "known_errors": ["Against 87 measured barriers on flat faces, mostly of metals, r²SCAN+rVV10's median error is 26% (0.08 eV), more often too high than too low, which misses our mark of 20%. Between cases that share an adatom or a substrate and differ by over 0.1 eV, it has the right order in 169 of 186 pairs, with a mean error of 47% of the mean difference. The measurements have errors too, and those of different laboratories sometimes differ severalfold. On the 67 that all three have, the median errors are 25% in r²SCAN+rVV10, 26% in PBEsol and 19% in RPBE.", "Against 26 measured adsorption energies of metal atoms, nearly all on metals, r²SCAN+rVV10's median error is 26% (0.53 eV; always guessing the measured median gives 15%), and it binds too strongly in 21. That misses our mark of 10%.", "A harder search from other starts, begun on another potential, was made for 24 random cases of this sort. It changed none of 31 barriers by over 0.03 eV, and 2 more had a value in only one of the searches. Rearranged structures are only met by chance, and it met one over 0.1 eV below the usual search's lowest in 1 of those cases. In one its lowest site was 1.6 eV (20%) higher.", "In 15 random cases on flat metals, two more layers with a finer k-mesh and more vacuum changed barriers by a mean of 0.01 eV (2% of their mean size) and at most 0.03 eV, and adsorption energies by a mean of 0.04 eV (1% or less of their mean size) and at most 0.14 eV. In 1 case the larger cell gave no barrier. In one more the two cells' lowest sites were unlike structures, 2.8 eV apart.", "In 11 random cases on flat metals, a wider cell changed barriers by a mean of 0.01 eV (3% of their mean size) and at most 0.07 eV, and adsorption energies by a mean of 0.04 eV (1% of their mean size) and at most 0.11 eV. In one more the two cells' lowest sites were unlike structures, 1.1 eV apart."], "meanings": "An adsorption energy is from the clean slab and the free atom, and is negative where the atom binds. A barrier for hopping is the highest saddle on the lowest route that was found from the adatom's lowest site to a copy of it, less that site's energy. A structure counts as rearranged, and not as a site, if an atom of the slab has left its place, or if the adatom lies over 2 Å below where it would touch the slab from above (by covalent radii). In an exchange the adatom takes a surface atom's place, and that atom becomes the adatom. Its barrier also counts from the lowest site.", "doubts": ["Some of these results are doubtful; see the notes after them."], "energies_eV": {"barrier for hopping, in the easiest direction": {"r²SCAN+rVV10": 0.868, "PBEsol": 0.865, "RPBE": 0.643}, "barrier for hopping, in any other direction": {"r²SCAN+rVV10": 1.215, "PBEsol": 1.189, "RPBE": 0.92}, "barrier for exchange with a surface atom": {"r²SCAN+rVV10": 1.793, "PBEsol": 1.614, "RPBE": 1.498}, "adsorption energy": {"r²SCAN+rVV10": -4.825, "PBEsol": -4.884, "RPBE": -3.888}, "energy after an exchange, from the adatom's lowest site": {"r²SCAN+rVV10": 1.274}}, "agreement_between_methods": ["The barrier for hopping spans 0.225 eV among these 3 methods, or 28% of their mean size.", "The adsorption energy spans 0.996 eV among these 3 methods, or 22% of their mean size.", "Of the easiest hop and exchange, the easiest hop is lower in r²SCAN+rVV10, PBEsol and RPBE.", "They agree on the sign of each energy that more than one of them gives."], "rates_per_second": {"about": "At 25, 100, 250 and 400 °C, for crossing one copy of that saddle from the site that its barrier counts from, by transition-state theory with no tunnelling or recrossing. Every method takes r²SCAN+rVV10's prefactors, which treat the adatom alone, on a held slab, as a quantum harmonic oscillator. The prefactors haven't been checked against measurements, and an error of 0.1 eV in a barrier changes a rate 49-fold at 25 °C and 5.6-fold at 400 °C.", "hopping, in the easiest direction": {"prefactor": "3.2e12, 3.2e12, 3.2e12, 3.2e12 (from vibrations of 2.4, 2.5 and 2.9 THz at the site, and 2.0 and 2.6 THz across the saddle)", "r²SCAN+rVV10": "6.9e-3, 6.1e0, 1.4e4, 1.0e6", "PBEsol": "7.7e-3, 6.7e0, 1.5e4, 1.1e6", "RPBE": "4.4e1, 6.7e3, 2.1e6, 4.9e7", "fastest_over_slowest": "6.4e3, 1.1e3, 1.5e2, 48"}, "hopping, in any other direction": {"prefactor": "3.0e12, 3.0e12, 2.9e12, 2.9e12 (from vibrations of 2.4, 2.5 and 2.9 THz at the site, and 2.0 and 2.9 THz across the saddle)", "r²SCAN+rVV10": "8.6e-9, 1.2e-4, 5.8e0, 2.4e3", "PBEsol": "2.4e-8, 2.6e-4, 1.0e1, 3.7e3", "RPBE": "8.3e-4, 1.1e0, 4.0e3, 3.8e5", "fastest_over_slowest": "9.7e4, 9.6e3, 6.9e2, 1.6e2"}, "exchange with a surface atom": {"prefactor": "3.2e12, 3.2e12, 3.2e12, 3.2e12 (assumed to be that for hopping in the easiest direction, so these rates may be tenfold off or more)", "r²SCAN+rVV10": "1.6e-18, 2.0e-12, 1.7e-5, 1.2e-1", "PBEsol": "1.7e-15, 5.1e-10, 9.1e-4, 2.6e0", "RPBE": "1.5e-13, 1.9e-8, 1.2e-2, 2.0e1", "fastest_over_slowest": "9.7e4, 9.6e3, 6.9e2, 1.6e2"}}, "routes_in_r²SCAN+rVV10": {"barrier for hopping, in the easiest direction": "On the corrected potential the route has 2 moves, of 3.0 and 3.0 Å, and advances by (-3.2, -3.2) Å.", "barrier for hopping, in any other direction": "On the corrected potential the route has 2 moves, of 3.3 and 3.0 Å, and advances by (3.2, -3.2) Å.", "barrier for exchange with a surface atom": "On the corrected potential the W atom that is pushed out ends 3.5 Å from where the adatom was."}, "sites_and_saddles_in_r²SCAN+rVV10": {"lowest site": {"place": "a fourfold hollow", "nearest_neighbours_A": "1 W at 2.90, 1 W at 2.91, 2 W at 2.92, 1 W at 3.16", "height_over_the_clean_slab's_outermost_atom_A": 1.72, "most_displaced_atom_of_the_slab": "W, by 0.23 Å", "adatom's_Bader_charge_e": -0.36, "adatom's_Hirshfeld_moment_muB": 0.0, "cell's_moment_muB": 0.8, "change_in_the_work_function_eV": -0.04, "atoms_around_the_adatom_A": "Pb 0.00 0.00 0.00; W 1.66 -1.66 -1.69; W -1.64 1.64 -1.75; W 1.49 1.84 -1.71; W -1.84 -1.49 -1.71; W -0.09 0.09 -3.16"}, "saddle of the hop in the easiest direction": {"energy_over_the_lowest_site_eV": 0.868, "place": "a bridge", "nearest_neighbours_A": "2 W at 2.84", "height_over_the_clean_slab's_outermost_atom_A": 2.22, "most_displaced_atom_of_the_slab": "W, by 0.05 Å", "adatom's_Bader_charge_e": -0.08, "adatom's_Hirshfeld_moment_muB": 0.0, "change_in_the_work_function_eV": -0.01, "adatom's_rough_share_of_the_motion_along_the_path": 0.98, "atoms_around_the_adatom_A": "Pb 0.00 0.00 0.00; W 0.20 -1.77 -2.20; W -0.20 1.77 -2.20; W 2.93 -1.39 -2.20; W -2.93 1.39 -2.20; W 1.55 0.03 -3.72; W -1.55 -0.03 -3.72"}, "saddle of the hop in another direction": {"energy_over_the_lowest_site_eV": 1.215, "place": "a bridge", "nearest_neighbours_A": "2 W at 2.81", "height_over_the_clean_slab's_outermost_atom_A": 2.33, "most_displaced_atom_of_the_slab": "W, by 0.20 Å", "adatom's_Bader_charge_e": -0.09, "adatom's_Hirshfeld_moment_muB": 0.0, "cell's_moment_muB": 0.55, "change_in_the_work_function_eV": 0.0, "adatom's_rough_share_of_the_motion_along_the_path": 0.98, "atoms_around_the_adatom_A": "Pb 0.00 0.00 0.00; W 0.22 1.58 -2.31; W -0.22 -1.59 -2.31; W -1.59 0.02 -3.78; W 1.59 -0.02 -3.78; W -2.94 -1.79 -2.31; W 2.94 1.79 -2.31"}, "saddle of the exchange": {"energy_over_the_lowest_site_eV": 1.793, "nearest_neighbours_A": "1 W at 2.87, 1 W at 2.92, 1 W at 2.96, 1 W at 3.03, 1 W at 3.15", "height_over_the_clean_slab's_outermost_atom_A": 1.66, "most_displaced_atom_of_the_slab": "W, by 2.11 Å, with its neighbours 1 W at 2.53, 1 W at 2.59, 1 W at 2.60, 1 W at 2.64 Å", "adatom's_Bader_charge_e": -0.28, "adatom's_Hirshfeld_moment_muB": 0.01, "cell's_moment_muB": 14.19, "change_in_the_work_function_eV": -0.05, "adatom's_rough_share_of_the_motion_along_the_path": 0.01, "atoms_around_the_adatom_A": "Pb 0.00 0.00 0.00; W -1.42 1.88 -1.64; W 1.97 -1.41 -1.64; W 0.22 -2.90 -0.59; W 2.00 1.56 -1.65; W 0.33 0.15 -3.13"}, "end of the exchange": {"energy_over_the_lowest_site_eV": 1.274, "nearest_neighbours_A": "1 W at 2.89, 1 W at 3.00, 2 W at 3.18, 2 W at 3.27, 2 W at 3.33, 1 W at 3.34", "height_over_the_clean_slab's_outermost_atom_A": 0.77, "most_displaced_atom_of_the_slab": "W, by 2.70 Å, with its neighbours 1 W at 2.49, 2 W at 2.55, 1 Pb at 2.89, 1 W at 2.95 Å", "place": "in the place of the atom that it pushed out", "adatom's_Bader_charge_e": 0.01, "adatom's_Hirshfeld_moment_muB": 0.0, "cell's_moment_muB": 0.47, "change_in_the_work_function_eV": -0.28, "atoms_around_the_adatom_A": "Pb 0.00 0.00 0.00; W 1.98 -1.98 0.67; W -1.38 1.38 -2.27; W -1.40 -1.77 -2.23; W 1.77 1.40 -2.23; W -3.18 -0.03 -0.79; W 0.03 3.18 -0.79; W 0.27 -3.23 -0.75; W 3.23 -0.27 -0.75; W 1.74 -1.74 -2.25; W 0.18 -0.18 -3.82; W -2.82 2.82 -0.79"}}, "clean_surface": {"work_function_eV": {"r²SCAN+rVV10": 4.43, "PBEsol": 4.42, "RPBE": 4.17}, "top_layer's_d_band_centre_from_the_Fermi_level_eV": {"r²SCAN+rVV10": {"W": 0.11}}, "largest_Hirshfeld_moment_of_an_atom_muB": {"r²SCAN+rVV10": 0.47, "PBEsol": 0.0, "RPBE": 0.0}}, "free_atom": {"moment_muB": {"r²SCAN+rVV10": 2.0, "PBEsol": 2.0, "RPBE": 2.0}, "has_fractional_occupations_in": ["PBEsol"]}, "notes_on_the_results": {"doubts": ["For the saddle of the hop in the easiest direction, the program warned in r²SCAN+rVV10 that a lower magnetic state may exist.", "For the clean slab, the program warned in r²SCAN+rVV10 that a lower electronic state was seen but not reached.", "For the saddle of the exchange, the program warned in r²SCAN+rVV10 that it couldn't confirm the electronic state as the lowest.", "The clean slab is magnetic in r²SCAN+rVV10 (up to 0.47 μB on an atom), but not in PBEsol and RPBE. That magnetism may be an error of the functional, which its values then carry."]}, "run_times": ["r²SCAN+rVV10 relaxation of a bulk metal in the DFT code (1 atoms): 9 s on 8 vCPUs (AMD EPYC).", "r²SCAN+rVV10 relaxation of a clean slab (96 atoms): 1,709 s on 16 vCPUs (AMD EPYC).", "search for sites and paths on the learned potential PET-MAD-S v1.6.0 (97 atoms): 207 s on 8 vCPUs (Intel Xeon).", "r²SCAN+rVV10 single points that steer the search in the DFT code, 4 runs (97 atoms): 15 to 21 s each on one H100.", "search for sites and paths on the learned potential PET-MAD-S v1.6.0, corrected to the DFT points so far, 3 runs (97 atoms): 270 to 329 s each on 8 vCPUs (Intel Xeon).", "r²SCAN+rVV10 points that settle a minimum, and its search for lower states, in the DFT code, 2 runs (97 atoms): 131 to 164 s each on one H100.", "r²SCAN+rVV10 points that settle a saddle, and its search for lower states, in the DFT code, 3 runs (97 atoms): 158 to 267 s each on one H100.", "r²SCAN+rVV10 single point of a clean slab, with the search for lower states, in the DFT code (96 atoms): 4,902 s on 16 vCPUs (AMD EPYC).", "r²SCAN+rVV10 states of a free atom in the DFT code (1 atoms): 122 s on 8 vCPUs (AMD EPYC).", "r²SCAN+rVV10 single points for the adatom's vibrations in the DFT code, 3 runs (97 atoms): 36 to 69 s each on one H100.", "PBEsol relaxation of a bulk metal in the DFT code (1 atoms): 8 s on 8 vCPUs (AMD EPYC).", "PBEsol relaxation of a clean slab, 2 runs (96 atoms): 51 to 537 s each on 16 vCPUs (AMD EPYC).", "PBEsol single point of a clean slab, with the search for lower states, in the DFT code (96 atoms): 509 s on 16 vCPUs (AMD EPYC).", "PBEsol states of a free atom in the DFT code (1 atoms): 67 s on 8 vCPUs (AMD EPYC).", "PBEsol points that settle a minimum, and its search for lower states, in the DFT code (97 atoms): 43 s on one H100.", "PBEsol points that settle a saddle, and its search for lower states, in the DFT code, 3 runs (97 atoms): 45 to 79 s each on one H100.", "RPBE relaxation of a bulk metal in the DFT code (1 atoms): 7 s on 8 vCPUs (AMD EPYC).", "RPBE relaxation of a clean slab, 2 runs (96 atoms): 40 to 506 s each on 16 vCPUs (AMD EPYC).", "RPBE single point of a clean slab, with the search for lower states, in the DFT code (96 atoms): 444 s on 16 vCPUs (AMD EPYC).", "RPBE states of a free atom in the DFT code (1 atoms): 34 s on 8 vCPUs (AMD EPYC).", "RPBE points that settle a minimum, and its search for lower states, in the DFT code (97 atoms): 54 s on one H100.", "RPBE points that settle a saddle, and its search for lower states, in the DFT code, 3 runs (97 atoms): 58 to 87 s each on one H100."]}